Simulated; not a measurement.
{"formula": "BaTe3", "space_group": "P-42_1m", "property": "piezoelectric response", "method": {"name": "r²SCAN+rVV10, from the Berry phases and stresses of strained cells, the Born charges and the vibrations at Γ, at 0 K, with the response to a field in r²SCAN", "program": "dft", "known_error": "In our tests of r²SCAN on three crystals like wurtzite, d₃₃ was 2 to 20% from the measured one, and a soft crystal's coefficients, or those whose electrons' and atoms' parts largely cancel, can be much further off."}, "notes": ["The coefficients are the independent ones of one domain, in Voigt's notation, with x along a and y in the plane of a and b. e is for a held strain, and d for a free crystal.", "The values leave out spin–orbit coupling.", "The remaining notes are on the crystal's structure and ground state.", "Without spin–orbit coupling, a narrow gap in r²SCAN+rVV10 of a compound of Sb, Te, Hg or Tl can be too wide as well as too narrow."], "caution": "Some of these results are doubtful; see the notes after them.", "structure": {"cell": {"a": 7.967, "c": 4.415}, "sites": [["Ba", "2a", 0, 0, 0], ["Te", "2c", 0, 0.5, 0.1175], ["Te", "4e", 0.2001, 0.7001, 0.4961]], "relaxed_in": "r²SCAN+rVV10", "starting_structure": "a calculated one from the Materials Project"}, "values": {"largest_longitudinal_e_C_per_m2": 0.02, "largest_longitudinal_d_pC_per_N": 0.2, "largest_shear_d_pC_per_N": 2.9, "size_of_hydrostatic_d_pC_per_N": 0.0, "largest_longitudinal_g_mV_m_per_N": 1.2, "largest_thickness_coupling_k2_percent": 0.0, "largest_shear_thickness_coupling_k2_percent": 0.0, "largest_clamped_film_e31f_C_per_m2": 0.09, "largest_harvesting_figure_GPa": 0.0, "e_C_per_m2": {"e14": -0.02, "e36": 0.09}, "d_pC_per_N": {"d14": -0.8, "d36": 2.9}, "elastic_constants_GPa": {"C11": 47.7, "C12": 28.2, "C13": 16.5, "C33": 48.8, "C44": 24.5, "C66": 31.1}}, "ground_state": {"method": "r²SCAN+rVV10", "program": "dft", "energy_above_hull_meV_per_atom": 0, "magnetic_order": "none"}, "notes_on_the_results": {"notes": ["The longitudinal e is largest in size along (x, y, z) = (0.58, 0.58, 0.58), at +0.02 C/m². Of that, −0.09 comes from the electrons with the atoms held, and +0.11 from the atoms' shifts, to which the vibration at 150 cm⁻¹ (99% Te, by kinetic energy) gives +0.15.", "A plate's most nearly longitudinal thickness vibration has a coupling k² of under 0.1%, however the plate is cut. A shear thickness vibration's k² is under 0.1% in any cut.", "In a film that its substrate holds in the plane, the transverse coefficient e₃₁,f, which is the charge on its faces for a stretch in the plane, is up to 0.09 C/m² in size, with the film's normal along c. With that normal, e₃₁,f is −0.09 C/m² for a stretch along (x, y, z) = (0.71, −0.71, 0.00), against +0.09 for one across that. Of the −0.09, +0.19 comes from the electrons with the atoms held, and −0.28 from the atoms' shifts, to which the vibration at 150 cm⁻¹ (99% Te, by kinetic energy) gives −0.38. The harvesting figure e₃₁,f²/ε is under 0.1 GPa.", "In size, the largest longitudinal d is 0.2 pC/N, along (x, y, z) = (0.58, 0.58, 0.58). The largest voltage coefficient g of a plate with electrodes on its faces, which is d over the free crystal's permittivity, both along its normal, is 1.2 mV m/N, along (x, y, z) = (0.59, 0.59, 0.55). The largest shear coefficient of any cut is 2.9 pC/N in size, with the field along c, and the shear in the plane normal to the field. The crystal isn't polar, so an equal pressure on all sides gives no polarisation.", "No total e here reaches 0.1 C/m², and two programs' values can differ by 0.02 C/m², so e and the figures that follow from it are rough."]}, "run_times": {"this_property": ["r²SCAN+rVV10 finite-difference Γ-point phonons with their ground state (8 atoms, 80 k-points): 48 s on 16 vCPUs (AMD EPYC).", "r²SCAN DFPT permittivity and Born charges with their ground state (8 atoms, 80 k-points, further k-points of its own for the field's response): 21 s on 16 vCPUs (AMD EPYC).", "r²SCAN+rVV10 single point with Berry-phase polarisation, 3 runs (8 atoms, 200 k-points): 80 to 98 s each on 4 vCPUs (AMD EPYC), summing to 4.3 min.", "r²SCAN+rVV10 single point with Berry-phase polarisation, 2 runs (8 atoms, 200 k-points): 43 to 46 s each on 16 vCPUs (AMD EPYC).", "Together these used 59 vCPU-minutes."]}}